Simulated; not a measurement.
{"formula": "YMg4", "space_group": "I4/m", "property": "plasma frequency and Fermi velocity", "method": {"name": "r²SCAN", "program": "The DFT code and BoltzTraP2 26.3.1", "known_error": "In our tests on 28 metals, its plasma frequencies missed the measured ones by 13% in the median and were mostly too high, most of all in the magnets Fe and FeSn, at 1.7 and 2.6 times the measured."}, "notes": ["BoltzTraP2 interpolated the bands from 708 irreducible k-points. The sums over the Fermi surface are at 300 K, without spin–orbit coupling. The plasma frequency is Drude's, unscreened. All electrons are taken to have one mean free path λ, which isn't calculated. Correlations that make electrons heavier are left out."], "structure": {"cell": {"a": 7.026, "c": 4.99}, "sites": [["Y", "2a", 0, 0, 0], ["Mg", "8h", 0.1981, 0.432, 0]], "relaxed_in": "r²SCAN", "starting_structure": "a calculated one from the Alexandria database"}, "values": {"plasma_frequency_eV": 3.95, "rms_fermi_velocity_1e5_m_per_s": 5.13, "resistivity_times_mean_free_path_1e-16_ohm_m2": 17.9, "lowest_plasma_frequency_eV": 3.74, "highest_plasma_frequency_eV": 4.34, "resistivity_times_mean_free_path_along_best_axis_1e-16_ohm_m2": 16.0, "resistivity_times_mean_free_path_along_worst_axis_1e-16_ohm_m2": 19.0}, "ground_state": {"method": "r²SCAN", "program": "dft", "energy_above_hull_meV_per_atom": 69, "magnetic_order": "none"}, "notes_on_the_results": {"notes": ["The plasma frequency is 3.74 eV in the ab plane and 4.34 along c, with a root mean square of 3.95. On their own k-mesh, these sums have 0.56 states per eV and atom at the Fermi level.", "The resistivity times λ is 19.0 × 10⁻¹⁶ Ω m² in the ab plane and 16.0 along c, with a harmonic mean of 17.9."]}, "run_times": {"this_property": ["r²SCAN single point with band energies, 4 runs (5 atoms, 360 k-points): from 8 s (bands at 94 k-points) to 15 s (bands at 320 k-points) on 4 vCPUs (AMD EPYC), summing to 49 s.", "r²SCAN single point with band energies (5 atoms, 360 k-points, bands at 708 k-points): 10 s on 16 vCPUs (AMD EPYC).", "BoltzTraP2, band interpolation and Boltzmann transport, 3 runs (5 atoms, 5 bands): from 7 s (94 irreducible k-points) to 9 s (282 irreducible k-points) on 4 vCPUs (Intel Xeon), summing to 24 s.", "Together these used 7.5 vCPU-minutes."]}}